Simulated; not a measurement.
{"material": "amorphous Si₈₄Zr₁₆ oxynitride with 57% N", "family": "silicate glasses and oxynitrides", "design": {"base": "Si", "second": "Zr", "second_percent": 16, "third": null, "third_percent": 0, "fourth": null, "fourth_percent": 0, "nitrogen": 57}, "nominal_atomic_percent": {"N": 34.7, "O": 26.18, "Si": 32.86, "Zr": 6.26}, "method": "One cell of this glass, which learned potentials quenched from the melt and DFT then relaxed. One cell's values scatter about the glass's. Springs kept the hot anions from pairing. So fast a quench leaves more disorder than a real glass has, and the composition may really crystallise or unmix. VASP then calculated the cells in r²SCAN+rVV10 at one k-point, without spin. A cell counts as relaxed if no force is over 0.15 eV/Å. A learned potential proposes how the ions follow a strain or a field, and directions in which it slides are pinned. That can leave one cell's modulus a fifth too high. The moduli are Voigt's averages, an upper bound. Neighbours are counted within 1.32 times the cation's usual distance to its three nearest anions, and their means are over the cations. The mean bond length averages each kind of bond's median. The formation energy is from the elements' crystals and molecules, whose runs had their own cutoff and k-meshes, with no correction. The electrons' responses are plain r²SCAN's. The spectrum is of independent electrons on a finer mesh, with the empty bands raised by HSE06's shift. Tauc's line is fitted where α is 30,000 to 200,000 per cm, and no gap is given where it ends well below the cells' lowest transitions. The index is at 633 nm, from ε∞ in a finite field, with that spectrum's dispersion.", "check_against_measurements": {"summary": "Against measurements on dense films and bulk glasses of oxides and oxynitrides, this method's mean error, and its root-mean-square error in a change, were: density 1% low and 5% (45 cases); Young's modulus 18% low and 21% (29 cases); index 1% high and 3% (34 cases); dielectric constant κ 3% low and 37% (76 cases); Tauc gap 13% low and 23% (31 cases, and 1 with no value). Over amorphous materials of all sorts, they were 1% high and 2% for 50 bond lengths, and 1% high and 13% for 53 coordination numbers. No formation energy or thermal conductivity was compared.", "properties": {"density": {"bar": "met", "least_change_taken_as_resolved": "12%"}, "Young's modulus": {"bar": "missed, with an error in a change of 21% (23% among films), against a bar of 11% and 64% for predicting no change", "least_change_taken_as_resolved": "26%"}, "refractive index": {"bar": "missed, with an error in a change of 4.1% among films, against a bar of 3.5% and 19% for predicting no change", "least_change_taken_as_resolved": "7%"}, "dielectric constant κ": {"bar": "missed, with an error in a change of 37% (45% among films), against a bar of 15% and 90% for predicting no change", "least_change_taken_as_resolved": "57%"}, "Tauc gap": {"bar": "missed, with an error in a change of 23%, against a bar of 9% and 39% for predicting no change", "least_change_taken_as_resolved": "26%"}, "mean bond length": {"bar": "missed, with an error in a change of 2.7% among films, against a bar of 2% and 22% for predicting no change", "least_change_taken_as_resolved": "4%"}, "mean coordination number": {"bar": "missed, with an error in a change of 13% (15% among films), against a bar of 10% and 69% for predicting no change", "least_change_taken_as_resolved": "17%"}}}, "atoms_in_the_cell": {"N": 34, "O": 25, "Si": 32, "Zr": 6}, "density_g_per_cm3": 3.107, "youngs_modulus_gpa": 148.004, "mean_coordination": 4.237, "mean_bond_length_angstrom": 1.8, "formation_energy_ev_per_atom": -1.836, "static_dielectric_constant": 7.836, "refractive_index": 1.904, "tauc_gap_ev": 3.737, "bulk_modulus_gpa": 101.396, "shear_modulus_gpa": 58.885, "electronic_dielectric_constant": 3.507, "hse06_gap_between_levels_at_gamma_ev": 3.576, "failures": [], "structure_from_the_learned_potential": {"cubic_cell_side_angstrom": 10.748, "positions_angstrom": {"N": [[1.432, 5.507, 2.141], [7.085, 3.204, 9.878], [3.175, 7.316, 3.212], [2.6, 3.257, 1.007], [1.202, 0.862, 0.379], [0.332, 3.244, 5.655], [8.689, 1.729, 7.896], [0.342, 5.209, 7.538], [9.007, 0.942, 10.647], [7.776, 0.832, 5.586], [8.153, 3.455, 1.384], [9.595, 5.757, 2.415], [2.929, 3.409, 6.297], [6.038, 0.745, 10.723], [9.533, 1.729, 3.817], [10.156, 10.477, 2.211], [4.686, 7.216, 9.914], [9.484, 3.61, 9.511], [7.083, 5.951, 0.625], [5.316, 4.121, 5.56], [7.02, 8.635, 10.521], [10.715, 10.446, 9.179], [1.004, 2.59, 8.275], [7.465, 2.984, 4.067], [2.089, 0.861, 6.654], [5.045, 9.722, 8.958], [2.737, 8.998, 5.309], [0.47, 7.545, 9.211], [5.545, 8.748, 5.38], [0.925, 6.308, 4.736], [1.056, 4.919, 10.005], [7.673, 4.014, 7.098], [3.829, 1.516, 8.863], [7.871, 10.17, 8.313]], "O": [[3.487, 8.996, 0.715], [3.37, 6.223, 5.709], [4.464, 0.485, 5.258], [9.415, 4.799, 5.033], [7.127, 0.386, 2.847], [2.443, 9.412, 9.111], [0.199, 3.215, 1.447], [8.379, 8.075, 2.222], [6.821, 6.293, 5.869], [3.941, 5.534, 1.35], [5.48, 7.79, 1.773], [4.28, 4.441, 9.845], [4.262, 9.738, 3.146], [0.276, 7.988, 2.73], [5.49, 3.643, 1.322], [6.007, 1.179, 7.745], [6.753, 7.884, 7.813], [3.628, 4.595, 3.722], [1.391, 1.481, 3.029], [5.374, 5.473, 7.86], [9.942, 9.074, 0.365], [0.458, 10.475, 4.773], [0.75, 9.21, 7.013], [7.067, 5.708, 3.204], [2.814, 6.18, 8.381]], "Si": [[0.275, 6.395, 3.056], [8.071, 6.432, 2.099], [9.173, 0.377, 8.941], [3.855, 8.813, 9.841], [6.058, 7.338, 0.287], [4.029, 4.066, 0.629], [1.494, 2.526, 6.631], [8.087, 3.321, 8.53], [0.235, 3.973, 8.814], [1.49, 2.039, 1.514], [4.051, 8.47, 2.183], [1.547, 10.11, 5.935], [6.347, 4.933, 6.664], [7.835, 1.264, 3.963], [0.802, 8.997, 8.633], [1.197, 6.186, 8.767], [9.865, 8.816, 1.976], [5.223, 0.682, 9.269], [1.221, 4.432, 0.841], [6.899, 4.217, 0.492], [10.49, 10.685, 0.388], [3.021, 5.741, 2.645], [4.265, 5.844, 8.982], [8.656, 2.675, 10.716], [6.3, 7.733, 6.296], [6.682, 9.071, 8.936], [0.155, 5.01, 5.801], [7.465, 0.659, 7.176], [3.68, 4.631, 5.447], [4.313, 9.683, 4.795], [0.044, 0.628, 3.508], [2.474, 7.329, 4.842]], "Zr": [[9.278, 3.757, 3.063], [9.011, 2.75, 5.884], [1.912, 0.976, 9.119], [7.291, 10.463, 0.933], [5.967, 4.155, 3.547], [4.145, 1.744, 6.732]]}}, "structure_relaxed_by_dft": {"cubic_cell_side_angstrom": 10.747, "positions_angstrom": {"N": [[1.44, 5.496, 2.164], [7.083, 3.218, 9.855], [3.177, 7.32, 3.222], [2.592, 3.271, 1.009], [1.217, 0.861, 0.389], [0.286, 3.225, 5.738], [8.688, 1.728, 7.876], [0.348, 5.219, 7.551], [9.032, 0.964, 10.635], [7.796, 0.787, 5.577], [8.139, 3.454, 1.36], [9.618, 5.749, 2.357], [2.912, 3.402, 6.293], [6.074, 0.745, 10.713], [9.524, 1.748, 3.814], [10.199, 10.481, 2.223], [4.692, 7.217, 9.914], [9.483, 3.619, 9.484], [7.065, 5.947, 0.64], [5.301, 4.102, 5.578], [7.026, 8.622, 10.519], [10.725, 10.448, 9.19], [1.055, 2.597, 8.33], [7.416, 2.925, 4.052], [2.088, 0.859, 6.692], [5.056, 9.719, 8.956], [2.732, 9.007, 5.323], [0.469, 7.564, 9.253], [5.56, 8.752, 5.317], [0.909, 6.301, 4.744], [1.04, 4.934, 10.016], [7.67, 4.019, 7.075], [3.857, 1.534, 8.86], [7.889, 10.164, 8.323]], "O": [[3.469, 8.984, 0.707], [3.369, 6.222, 5.714], [4.45, 0.488, 5.262], [9.412, 4.785, 5.007], [7.182, 0.316, 2.826], [2.456, 9.413, 9.097], [0.18, 3.217, 1.427], [8.379, 8.063, 2.253], [6.789, 6.287, 5.834], [3.935, 5.539, 1.346], [5.47, 7.801, 1.782], [4.299, 4.456, 9.848], [4.219, 9.765, 3.135], [0.277, 7.985, 2.717], [5.482, 3.634, 1.33], [6.021, 1.169, 7.737], [6.736, 7.896, 7.78], [3.623, 4.593, 3.733], [1.398, 1.515, 3.037], [5.364, 5.495, 7.846], [9.871, 9.107, 0.376], [0.457, 10.53, 4.804], [0.74, 9.208, 7.016], [7.15, 5.609, 3.193], [2.804, 6.194, 8.395]], "Si": [[0.272, 6.39, 3.054], [8.088, 6.42, 2.079], [9.19, 0.388, 8.936], [3.866, 8.808, 9.835], [6.055, 7.342, 0.297], [4.026, 4.068, 0.63], [1.491, 2.522, 6.672], [8.085, 3.32, 8.508], [0.244, 3.974, 8.819], [1.49, 2.055, 1.513], [4.034, 8.479, 2.186], [1.55, 10.124, 5.95], [6.336, 4.934, 6.659], [7.836, 1.218, 3.956], [0.804, 9.002, 8.637], [1.185, 6.203, 8.783], [9.857, 8.827, 1.992], [5.243, 0.678, 9.268], [1.207, 4.452, 0.85], [6.88, 4.21, 0.479], [10.497, 10.699, 0.397], [3.03, 5.743, 2.655], [4.263, 5.856, 8.981], [8.675, 2.692, 10.703], [6.28, 7.735, 6.263], [6.693, 9.06, 8.933], [0.14, 5.003, 5.818], [7.475, 0.637, 7.169], [3.668, 4.625, 5.459], [4.305, 9.684, 4.785], [0.053, 0.661, 3.517], [2.469, 7.334, 4.853]], "Zr": [[9.222, 3.775, 3.044], [8.983, 2.741, 5.853], [1.946, 0.963, 9.135], [7.341, 10.448, 0.901], [5.944, 4.125, 3.554], [4.168, 1.758, 6.73]]}}, "run_times": ["melt and quench on the learned potential PET-MAD-S 1.6 (with VASP's single points, to correct its pressure), 6 runs (97 to 105 atoms): 6,334 to 7,183 s each on 4 vCPUs (AMD EPYC).", "r²SCAN+rVV10 relaxation in VASP, 6 runs (97 to 105 atoms): 277 to 836 s each on 16 vCPUs (AMD EPYC).", "r²SCAN response to a field in VASP, 4 runs (97 to 100 atoms): 1,134 to 1,876 s each on 16 vCPUs (AMD EPYC).", "r²SCAN+rVV10 force constants in VASP, 4 runs (97 to 100 atoms): 482 to 696 s each on 16 vCPUs (AMD EPYC).", "r²SCAN+rVV10 elastic constants in VASP, 6 runs (97 to 105 atoms): 414 to 999 s each on 16 vCPUs (AMD EPYC).", "HSE06 levels in VASP, 4 runs (97 to 100 atoms): 110 to 177 s each on 16 vCPUs (AMD EPYC).", "r²SCAN optical spectrum in VASP, 4 runs (97 to 100 atoms): 297 to 399 s each on 16 vCPUs (AMD EPYC, Intel Xeon)."]}